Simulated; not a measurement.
{"formula": "U2RuGa8", "space_group": "P4/mmm", "property": "orbital make-up of the electronic states", "method": {"name": "r²SCAN, with Löwdin's projections of the states", "program": "our DFT code", "known_error": "In our tests on 61 crystals, our DFT code and VASP agreed within 0.05 eV on a centre and 1 point on a share nine times in ten, but another choice of orbitals often changes a share by 10 to 60% of itself, and typically moves a centre by 0.1 eV, or by 0.3 for an early metal's d and 0.7 for a metal's p."}, "notes": ["Our DFT code projects the states on free atoms' orbitals, made orthogonal by Löwdin's method, and our own script averages over energy, so counts and shares are approximate.", "A shell's centre is the mean energy of the middle 80% of its filled states, over all its element's atoms, and its marks are the means around their 10% and 90% points. Its count includes its share of the bonds, so a formally empty shell has one too.", "Energies are from the Fermi level, and states are counted down to −12 eV, or −17 for U 6d, Ga 4s and Ga 4p. A shell may have gaps between its marks, so its centre is a mean and needn't be a level. Weight in a distant band can pull a mark far out, and the centre too.", "In reality the 5f states of U are much changed by spin–orbit coupling and by correlation, which are left out, so their figures are only a rough guide.", "Densities of states are of both spins, and are converged to about 5%, except beside narrow peaks and in dips. Those at the Fermi level are averaged over about 0.1 eV, so beside a steep edge they take in its tail.", "The rest of the states lies in shells that aren't named, such as most elements' outer s, or in no orbital, as between the atoms. Most metals' empty p shells aren't projected on, so their neighbours' counts and shares take in part of that weight.", "The d shell of U is wide enough to take in part of the neighbours' states, so its weight in the filled states and at the Fermi level can be too high.", "The remaining notes are on the crystal's structure and ground state.", "A partly filled 5f shell has several states in r²SCAN, and a calculation can end in one that is up to 0.1 eV per atom above the lowest, with another gap and another ranking of the magnetic orders. In our tests, r²SCAN's volumes for metals with moments on uranium ran from 4% too small to 7% too large.", "DFT can miss strong correlation in the 5f bands of uranium, so the real states at the Fermi level may be quite different.", "r²SCAN can give a metal moments that are too large, or that the real one lacks, and can choose the wrong order."], "caution": "The crystal's structure or ground state is in some doubt; see the notes after the results.", "structure": {"cell": {"a": 4.277, "c": 11.159}, "sites": [["U", "2g", 0, 0, 0.3082], ["Ru", "1a", 0, 0, 0], ["Ga", "2e", 0, 0.5, 0.5], ["Ga", "2h", 0.5, 0.5, 0.3065], ["Ga", "4i", 0, 0.5, 0.1204]], "relaxed_in": "r²SCAN", "starting_structure": "a measured one from the Crystallography Open Database"}, "values": {"filled_shells": {"U 6d": {"electrons_per_atom": 3.2, "centre_eV": -3.06, "lower_mark_eV": -7.0, "upper_mark_eV": -0.8}, "U 5f": {"electrons_per_atom": 2.9, "centre_eV": -0.83, "lower_mark_eV": -2.0, "upper_mark_eV": -0.3}, "Ru 4d": {"electrons_per_atom": 7.5, "centre_eV": -2.35, "lower_mark_eV": -4.8, "upper_mark_eV": -0.8}, "Ga 4s": {"electrons_per_atom": 1.0, "centre_eV": -6.14, "lower_mark_eV": -8.8, "upper_mark_eV": -3.0}, "Ga 4p": {"electrons_per_atom": 1.8, "centre_eV": -3.08, "lower_mark_eV": -7.6, "upper_mark_eV": -0.8}}, "states_at_the_fermi_level_per_eV_per_atom": 0.35, "mean_states_per_eV_per_atom_in_ranges_from_the_fermi_level": {"−1.5 to 0 eV": 0.81, "−0.3 to 0 eV": 0.37, "0 to 0.3 eV": 0.38, "0 to 1.5 eV": 0.85}, "shares_at_the_fermi_level_percent": {"U 5f": 40, "Ga 4p": 29, "U 6d": 15, "Ru 4d": 10, "Ga 4s": 4, "the rest": 2}, "states_at_the_fermi_level_per_eV_per_atom_of_its_element": {"U 6d": 0.29, "U 5f": 0.77, "Ru 4d": 0.4, "Ga 4s": 0.018, "Ga 4p": 0.14}}, "ground_state": {"method": "r²SCAN", "program": "our DFT code", "energy_above_hull_meV_per_atom": 0, "magnetic_order": "antiferromagnetic"}, "notes_on_the_results": {"notes": ["Within 1.5 eV of the Fermi level the density of states, per eV and atom and averaged over about 0.1 eV, is highest (1.47) at +1.30 eV. Within 1.5 eV of the Fermi level it is lowest (0.31) at −0.30 eV.", "The remaining notes are on the crystal's structure and ground state.", "The ground state's moments on uranium are the spins alone, without the orbital moments that spin–orbit coupling brings. The real moments on uranium, and their order, may be quite different, and in many such metals they vanish."]}, "run_times": {"this_property": ["Our DFT code, r²SCAN single point with density of states (22 atoms, 6×6×6 k-mesh, 11×11×11 k-mesh for the density of states, spin-polarised): 2.7 min on 16 vCPUs (AMD EPYC)."]}}